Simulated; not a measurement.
{"formula": "C16H12Br2N4O", "space_group": "Fdd2", "property": "Bader charges", "method": {"name": "r²SCAN+rVV10, with Bader's analysis of the density", "program": "our DFT code", "known_error": "In our tests on over 100 crystals, our DFT code's and VASP's mean charges of an element differed by 0.01 e in the median, and by about 0.3 e at most, in perchlorates, where our DFT code's match a calculation with all the electrons."}, "notes": ["Sites are numbered by element in the order of the structure's list, and are given only where an element's atoms differ by 0.05 e or more.", "A Bader charge is not an oxidation state: in a salt it's usually smaller, and in an alloy it also counts how the atoms share the space.", "Our own script averages the atoms' charges, and gives any maximum of the density on a bond between two like atoms of a non-metal or metalloid to those atoms.", "The remaining notes are on the crystal's structure and ground state.", "In a crystal of molecules, the gap in r²SCAN+rVV10 was typically 35 to 45% narrower than by G₀W₀ in our tests."], "values": {"mean_charges_e": {"C": 0.14, "H": 0.18, "O": -1.27, "N": -0.77, "Br": -0.02}, "charges_of_unlike_sites_e": {"C1": -0.11, "C2": 0.01, "C3": 0.61, "C4": -0.01, "C5": 0.03, "C6": 0.61, "C7": -0.03, "C8": -0.02, "H1": 0.61, "H2": 0.08, "H3": 0.09, "H4": 0.11, "H5": 0.14, "H6": 0.08}, "mean_basin_volumes_Å3": {"C": 10.1, "H": 5.4, "O": 19.9, "N": 14.4, "Br": 32.2}}, "structure": {"cell": {"a": 13.368, "b": 29.874, "c": 7.383}, "sites": [["C", "16b", 0.0033, 0.0879, 0], ["C", "16b", 0.0153, 0.1347, 0.9877], ["C", "16b", 0.0376, 0.2907, 0.5644], ["C", "16b", 0.0546, 0.3374, 0.5772], ["C", "16b", 0.0747, 0.4302, 0.597], ["C", "16b", 0.0926, 0.157, 0.8935], ["C", "16b", 0.1054, 0.1519, 0.4323], ["C", "16b", 0.1146, 0.106, 0.4235], ["H", "16b", 0.0445, 0.4829, 0.0232], ["H", "16b", 0.0438, 0.1672, 0.505], ["H", "16b", 0.0617, 0.0836, 0.4876], ["H", "16b", 0.0827, 0.4661, 0.6079], ["H", "16b", 0.089, 0.2679, 0.6309], ["H", "16b", 0.1016, 0.3878, 0.0699], ["O", "8a", 0, 0, 0.4435], ["N", "16b", 0.0367, 0.2274, 0.9748], ["N", "16b", 0.1026, 0.2006, 0.8867], ["Br", "16b", 0.0949, 0.0492, 0.8819]], "relaxed_in": "r²SCAN+rVV10", "starting_structure": "a measured one from the Crystallography Open Database"}, "ground_state": {"method": "r²SCAN+rVV10", "program": "our DFT code", "energy_above_hull_meV_per_atom": 347, "magnetic_order": "none"}, "run_times": {"this_property": ["Our DFT code, r²SCAN+rVV10 single point with Bader charges (70 atoms, 75 k-points): 68 s on 16 vCPUs (Intel Xeon)."]}}